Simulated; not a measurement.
{"formula": "BaCaSiS4", "space_group": "P2_1/m", "property": "infrared spectrum", "method": {"name": "r²SCAN+rVV10, from the harmonic vibrations at Γ and the Born charges, with the response to a field in r²SCAN", "program": "dft", "known_error": "In our tests of r²SCAN on 200 measured infrared and Raman lines of 41 crystals, half of the frequencies were within 1.6% and nine in ten within 7%, soft ones worst, but no intensity was compared with a measurement."}, "notes": ["By symmetry, the optical modes are 13Ag + 8Bg, seen in Raman spectra alone; and 7Au + 11Bu, seen in infrared spectra alone.", "Only a few kinds of bond are examined in naming a mode's motion, so it may also stretch others.", "The lines are at their harmonic, transverse frequencies, and a negative one is imaginary. Stability away from Γ wasn't calculated. Intensities are areas, averaged over directions and for a mole of the formula as it's written. A relative one has the largest as 100, and is null where symmetry forbids the line. Brackets give the direction of the field that is absorbed. Only the main shares of the kinetic energy are given.", "The remaining notes are on the crystal's structure and ground state.", "The gap in r²SCAN+rVV10 is typically 20 to 30% too narrow, by our tests."], "caution": "Some of these results are doubtful; see the notes after them.", "values": {"infrared_active_lines": 18, "strongest_line_cm-1": null, "as_calculated_for_the_unstable_structure": {"strongest_line_cm-1": 564, "its_intensity_km_per_mol": 530, "total_intensity_km_per_mol": 2761, "highest_polar_longitudinal_frequency_cm-1": 597, "lines": [{"frequency_cm-1": -58, "symmetry": "Au (∥ b)", "relative_intensity": 26, "raman_active": false, "kinetic_energy": "S 69%, Ca 29%"}, {"frequency_cm-1": 52, "symmetry": "Bg", "relative_intensity": null, "raman_active": true, "kinetic_energy": "Ca 38%, Ba 36%, S 26%"}, {"frequency_cm-1": 66, "symmetry": "Ag", "relative_intensity": null, "raman_active": true, "kinetic_energy": "Ba 85%"}, {"frequency_cm-1": 77, "symmetry": "Au (∥ b)", "relative_intensity": 3, "raman_active": false, "kinetic_energy": "Ba 54%, Ca 27%, S 15%"}, {"frequency_cm-1": 85, "symmetry": "Bu (⊥ b)", "relative_intensity": 8, "raman_active": false, "kinetic_energy": "Ba 56%, S 24%, Ca 16%"}, {"frequency_cm-1": 87, "symmetry": "Bg", "relative_intensity": null, "raman_active": true, "kinetic_energy": "Ba 58%, Ca 22%, S 18%"}, {"frequency_cm-1": 88, "symmetry": "Ag", "relative_intensity": null, "raman_active": true, "kinetic_energy": "Ba 87%"}, {"frequency_cm-1": 113, "symmetry": "Ag", "relative_intensity": null, "raman_active": true, "kinetic_energy": "S 51%, Ca 26%, Si 15%"}, {"frequency_cm-1": 113, "symmetry": "Bg", "relative_intensity": null, "raman_active": true, "kinetic_energy": "S 76%, Si 18%", "motion": "shifts SiS₄ groups"}, {"frequency_cm-1": 124, "symmetry": "Au (∥ b)", "relative_intensity": 5, "raman_active": false, "kinetic_energy": "S 89%", "motion": "turns SiS₄ groups"}, {"frequency_cm-1": 128, "symmetry": "Ag", "relative_intensity": null, "raman_active": true, "kinetic_energy": "S 61%, Ca 32%"}, {"frequency_cm-1": 131, "symmetry": "Bu (⊥ b)", "relative_intensity": 23, "raman_active": false, "kinetic_energy": "S 49%, Ba 43%"}, {"frequency_cm-1": 134, "symmetry": "Bg", "relative_intensity": null, "raman_active": true, "kinetic_energy": "S 72%, Ca 24%"}, {"frequency_cm-1": 154, "symmetry": "Bu (⊥ b)", "relative_intensity": 23, "raman_active": false, "kinetic_energy": "S 83%", "motion": "turns SiS₄ groups"}, {"frequency_cm-1": 156, "symmetry": "Ag", "relative_intensity": null, "raman_active": true, "kinetic_energy": "S 68%, Si 22%", "motion": "shifts SiS₄ groups"}, {"frequency_cm-1": 158, "symmetry": "Bg", "relative_intensity": null, "raman_active": true, "kinetic_energy": "S 91%", "motion": "turns SiS₄ groups"}, {"frequency_cm-1": 170, "symmetry": "Au (∥ b)", "relative_intensity": 22, "raman_active": false, "kinetic_energy": "S 67%, Ca 22%"}, {"frequency_cm-1": 179, "symmetry": "Ag", "relative_intensity": null, "raman_active": true, "kinetic_energy": "S 50%, Ca 49%"}, {"frequency_cm-1": 185, "symmetry": "Au (∥ b)", "relative_intensity": 0, "raman_active": false, "kinetic_energy": "S 100%", "motion": "bends SiS₄ groups"}, {"frequency_cm-1": 188, "symmetry": "Bu (⊥ b)", "relative_intensity": 39, "raman_active": false, "kinetic_energy": "Ca 66%, S 22%"}, {"frequency_cm-1": 206, "symmetry": "Bu (⊥ b)", "relative_intensity": 39, "raman_active": false, "kinetic_energy": "Ca 68%, S 24%"}, {"frequency_cm-1": 207, "symmetry": "Ag", "relative_intensity": null, "raman_active": true, "kinetic_energy": "Ca 60%, S 34%"}, {"frequency_cm-1": 209, "symmetry": "Bg", "relative_intensity": null, "raman_active": true, "kinetic_energy": "S 95%", "motion": "bends SiS₄ groups"}, {"frequency_cm-1": 222, "symmetry": "Ag", "relative_intensity": null, "raman_active": true, "kinetic_energy": "S 77%, Ca 21%", "motion": "bends SiS₄ groups"}, {"frequency_cm-1": 225, "symmetry": "Au (∥ b)", "relative_intensity": 18, "raman_active": false, "kinetic_energy": "S 84%, Si 15%", "motion": "bends SiS₄ groups"}, {"frequency_cm-1": 228, "symmetry": "Bu (⊥ b)", "relative_intensity": 8, "raman_active": false, "kinetic_energy": "S 89%", "motion": "bends SiS₄ groups"}, {"frequency_cm-1": 231, "symmetry": "Bg", "relative_intensity": null, "raman_active": true, "kinetic_energy": "S 85%", "motion": "bends SiS₄ groups"}, {"frequency_cm-1": 274, "symmetry": "Bu (⊥ b)", "relative_intensity": 11, "raman_active": false, "kinetic_energy": "S 81%", "motion": "bends SiS₄ groups"}, {"frequency_cm-1": 277, "symmetry": "Ag", "relative_intensity": null, "raman_active": true, "kinetic_energy": "S 88%", "motion": "bends SiS₄ groups"}, {"frequency_cm-1": 290, "symmetry": "Ag", "relative_intensity": null, "raman_active": true, "kinetic_energy": "S 84%", "motion": "bends SiS₄ groups"}, {"frequency_cm-1": 296, "symmetry": "Bu (⊥ b)", "relative_intensity": 15, "raman_active": false, "kinetic_energy": "S 82%", "motion": "bends SiS₄ groups"}, {"frequency_cm-1": 413, "symmetry": "Bu (⊥ b)", "relative_intensity": 8, "raman_active": false, "kinetic_energy": "S 98%", "motion": "stretches Si–S symmetrically"}, {"frequency_cm-1": 414, "symmetry": "Ag", "relative_intensity": null, "raman_active": true, "kinetic_energy": "S 99%", "motion": "stretches Si–S symmetrically"}, {"frequency_cm-1": 516, "symmetry": "Au (∥ b)", "relative_intensity": 78, "raman_active": false, "kinetic_energy": "Si 63%, S 37%", "motion": "stretches Si–S antisymmetrically"}, {"frequency_cm-1": 520, "symmetry": "Bg", "relative_intensity": null, "raman_active": true, "kinetic_energy": "Si 62%, S 37%", "motion": "stretches Si–S antisymmetrically"}, {"frequency_cm-1": 525, "symmetry": "Ag", "relative_intensity": null, "raman_active": true, "kinetic_energy": "Si 64%, S 36%", "motion": "stretches Si–S antisymmetrically"}, {"frequency_cm-1": 528, "symmetry": "Bu (⊥ b)", "relative_intensity": 94, "raman_active": false, "kinetic_energy": "Si 65%, S 35%", "motion": "stretches Si–S antisymmetrically"}, {"frequency_cm-1": 555, "symmetry": "Ag", "relative_intensity": null, "raman_active": true, "kinetic_energy": "Si 65%, S 35%", "motion": "stretches Si–S antisymmetrically"}, {"frequency_cm-1": 564, "symmetry": "Bu (⊥ b)", "relative_intensity": 100, "raman_active": false, "kinetic_energy": "Si 62%, S 37%", "motion": "stretches Si–S antisymmetrically"}]}}, "structure": {"cell": {"a": 6.485, "b": 6.642, "c": 8.358, "beta": 108.11}, "sites": [["Ba", "2e", 0.2291, 0.25, 0.43], ["Ca", "2e", 0.2722, 0.25, 0.9484], ["Si", "2e", 0.7169, 0.25, 0.8149], ["S", "2e", 0.9057, 0.25, 0.6468], ["S", "2e", 0.909, 0.25, 0.0683], ["S", "4f", 0.4973, 0.5001, 0.2345]], "relaxed_in": "r²SCAN+rVV10", "starting_structure": "a calculated one from the Alexandria database"}, "ground_state": {"method": "r²SCAN+rVV10", "program": "dft", "energy_above_hull_meV_per_atom": 0, "magnetic_order": "none"}, "notes_on_the_results": {"notes": ["The second strongest line, at 528 cm⁻¹, is 94% as strong as the strongest, so a small error could make them change places. No line or strength counts as a value, since the structure is unstable.", "The Born charges, as means over directions and each element's atoms, are 2.85 for Ba, 2.38 for Ca, 2.57 for Si and −1.95 for S. A line's dipole needn't follow from the mean Born charges, since their principal values run from −2.96 to −1.49 for S.", "An imaginary frequency means that in r²SCAN+rVV10 the crystal would distort along that vibration. Moving the atoms along the vibration at 58i cm⁻¹ would lower the space group to P2_1."]}, "run_times": {"this_property": ["r²SCAN+rVV10 finite-difference Γ-point phonons with their ground state (14 atoms, 30 k-points): 61 s on 16 vCPUs (AMD EPYC).", "r²SCAN DFPT permittivity and Born charges with their ground state (14 atoms, 30 k-points, further k-points of its own for the field's response): 29 s on 16 vCPUs (AMD EPYC).", "Together these used 24 vCPU-minutes."]}}